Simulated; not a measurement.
{"formula": "Ba4Al3Si5", "space_group": "P-6m2", "property": "optical response and colour of a metal", "method": {"name": "r²SCAN", "program": "dft", "known_error": "In our tests on 21 metals, its reflectance near 633 nm missed the measured one by 4 percentage points in the median, but by 19 to 28 in copper, TiN and AuAl₂, and in an earlier test by 38 in VN."}, "notes": ["The spectrum is that of independent particles, without local fields or spin–orbit coupling. The free electrons' damping isn't calculated, but taken as 0.1 eV. The transitions between bands are smeared by 0.1 eV, and their lifetimes, which would smooth peaks and dips, are left out.", "A reflectance is a flat surface's at normal incidence, and the colour is that of its mirror reflection in daylight. They and ε are means over polarisations. The film is free-standing and has that mean ε, and the sunlight is AM1.5G. The sphere is far smaller than the wavelength, and a value for a range is a mean over photon energy. The dip is the lowest clear local minimum from 390 to 750 nm, and its place is only rough.", "The lowest plasmon is taken as the first energy at which ε₁ rises through zero with an ε₂ under 2, or under 5 if that zero is sharp. The strongest peak of energy loss can lie far higher. Over 8 eV ε₁ often grazes zero, so the plasmon can be many eV wide, and another zero could have counted. Its energy hasn't been tested against measurement."], "values": {"unscreened_plasma_energy_of_free_electrons_eV": 3.49, "least_unscreened_plasma_energy_over_polarisations_eV": 1.65, "polarisation_of_plasmon_and_onset": "across c", "lowest_plasmon_eV": 11.33, "interband_onset_eV": null, "reflectance_percent": {"450 nm": 37, "550 nm": 34, "633 nm": 33, "650 nm": 32}, "permittivity_at_633_nm": {"ε1": 5.9, "ε2": 8.7}, "dip_in_reflectance": {"wavelength_nm": 690, "reflectance_percent": 30}, "interband_ε2": {"0.5 eV": 14, "0.75 eV": 16, "1 eV": 15, "1.25 eV": 15, "1.5 eV": 11, "2 eV": 8.7, "3 eV": 12, "5 eV": 8.0}, "colour_CIELAB": {"L*": 65, "a*": 1, "b*": -3, "C*": 4}, "sunlight_absorbed_by_an_opaque_piece_percent": 57, "daylight_through_a_10_nm_film_percent": 42, "width_of_hyperbolic_range_eV": 0.15, "absorption_of_a_small_sphere_in_water_um2_per_um3": {"400 to 700 nm": 13, "700 to 1350 nm": 10}, "mean_interband_ε2_from_800_to_2500_nm": 14}, "structure": {"cell": {"a": 4.276, "c": 20.656}, "sites": [["Ba", "2g", 0, 0, 0.1264], ["Ba", "2g", 0, 0, 0.3815], ["Al", "1c", "1/3", "2/3", 0], ["Al", "2i", "2/3", "1/3", 0.2519], ["Si", "1d", "1/3", "2/3", 0.5], ["Si", "1e", "2/3", "1/3", 0], ["Si", "1f", "2/3", "1/3", 0.5], ["Si", "2h", "1/3", "2/3", 0.2525]], "relaxed_in": "r²SCAN", "starting_structure": "a calculated one, made by putting other elements into a structure from the Materials Project or the Crystallography Open Database and relaxing it with the learned potential PET-OMat"}, "ground_state": {"method": "r²SCAN", "program": "dft", "energy_above_hull_meV_per_atom": 11, "magnetic_order": "none"}, "notes_on_the_results": {"notes": ["The free electrons' plasma energy is 3.49 eV (4.1 across c and 1.6 along c). The plasmon is given for light polarised across c, where the crystal conducts best. That polarisation's ε₁ first rises through zero at 1.41 eV, but with an ε₂ of 8.7 that is too damped to count as a plasmon. The lowest zero that is sharp, or has little loss, is the plasmon at 11.33 eV.", "Up to 8 eV, the mean ε₂ of the transitions between bands has a local peak of 14 at 3.4 eV. For light polarised across c, the ε₂ of the transitions between bands is already over 1 at 0.3 eV, the lowest energy that is looked at, so no onset is given. A clear window, in which it stays under 1 just above the plasmon, is looked for only where the plasmon lies under 5 eV.", "At 633 nm, depending on the polarisation, it reflects 36% across c and 27% along c, a contrast of 9 points.", "Between 0.5 and 5 eV, a small sphere of it in water absorbs with its most prominent peak at 1.68 eV, where its cross-section for each volume is 17 μm² per μm³ and ε is −1.2 + 7.1i for the polarisation that absorbs most. By 5 eV that cross-section has risen further, to 69. The sphere's plasmon needs ε₁ near −3.5 and a small ε₂.", "From 0.53 eV to 0.68 eV the crystal is hyperbolic: ε₁ is negative for one polarisation and positive for another, and in both larger in size than ε₂. The loss matters least at 0.59 eV, where ε is −33 + 22i across c and 13 + 9.1i along c. Its lower end is set by the positive ε₁, and just beyond it ε is 7.9 + 8.3i along c. Its upper end is set by the negative ε₁, and just beyond it ε is −19 + 20i across c."]}, "run_times": {"this_property": ["r²SCAN single point with independent-particle optics (12 atoms, 300 k-points, 146 bands, k·p interpolation between the k-points): 1.7 min on 4 vCPUs (AMD EPYC)."]}}